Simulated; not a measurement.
{"formula": "CrTe2", "space_group": "P6_3/mmc", "property": "magnetic ground state among collinear orders", "method": {"name": "r²SCAN+rVV10", "program": "dft", "known_error": "On metals of V to Ni other than oxides and halides in our tests, it told rightly whether a magnet has a net moment or is an antiferromagnet in 82 of 96, made strong magnets' net moments 14% too large on average, and gave moments to 13 of 22 that have no magnetic order. Its competing phases and elements may have used any of our builds. Put on one zero, their energies agreed within 0.13 meV per atom in nine of ten, but about one magnetic run in fifty ended in another state."}, "notes": ["The moments are spins alone, and a site's is that within a sphere whose radius is about 0.4 of its atom's shortest bond.", "The values with spin–orbit coupling rest on a further run, with no atom moved and the spins started along c. All the others leave it out.", "Plain r²SCAN's moments in the antiferromagnetic metals that we tested were about right where the measured ones are large, but 1 to 2 μB too high where those are about 2 μB or less. Plain r²SCAN also gives moments, small or large, to many metals that have no magnetic order.", "r²SCAN's large moments on Cr made several metals' volumes over 5% too large in our tests."], "caution": "Some of these results are doubtful; see the notes after them.", "values": {"magnetic_order": "antiferromagnetic", "kind_of_order_is_decided_in_this_method": true, "net_moment_μB_per_formula_unit": 0.0, "site_moments_μB": {"Cr": [2.8, -2.8], "Te": [0.09, -0.09]}, "with_spin_orbit": {"sizes_of_spin_moments_μB": {"Cr": 2.81}}, "without_it_on_the_same_k_points": {"sizes_of_spin_moments_μB": {"Cr": 2.8}}, "list_of_orders": [{"order": "the ground state's order (spins opposed in 2/3 of the Cr–Cr pairs at 3.65 Å and 1/3 at 7.01 Å)", "energy_meV_per_magnetic_atom": -56}, {"order": "spins opposed in 2/3 of the Cr–Cr pairs at 3.65 Å and half at 7.01 Å", "energy_meV_per_magnetic_atom": -46}, {"order": "spins opposed in 2/3 of the Cr–Cr pairs at 3.65 Å and 2/3 at 7.01 Å", "energy_meV_per_magnetic_atom": -33}, {"order": "spins opposed in none of the Cr–Cr pairs at 3.65 Å and half at 7.01 Å", "energy_meV_per_magnetic_atom": -9.8}, {"order": "parallel spins", "energy_meV_per_magnetic_atom": 0}]}, "measured": ["Measured on CrTe2 (P-3m1): saturation moment per atom 0.5667 μB.", "Measured on CrTe2 (P-3m1): saturation moment per atom 0.7 μB (magnetisation)."], "structure": {"cell": {"a": 3.654, "c": 13.373}, "sites": [["Cr", "2c", "1/3", "2/3", 0.25], ["Te", "4f", "1/3", "2/3", 0.6231]], "relaxed_in": "r²SCAN+rVV10", "starting_structure": "a guess, made by putting other elements into a known structure and scaling its cell"}, "ground_state": {"method": "r²SCAN+rVV10", "program": "dft", "energy_above_hull_meV_per_atom": 170}, "notes_on_the_results": {"notes": ["By their coarse meshes of k-points, the list's energies can be several meV off.", "Another structure of this formula, one from the Materials Project in space group P-3m1, lies 152 meV per atom below the crystal.", "Spins are opposed in 2/3 of the Cr–Cr pairs at 3.65 Å. The spins form (100) layers 1.1 to 2.1 Å apart, two up and two down.", "This is the lowest state found from 20 collinear starts. The list's distances and energies, per Cr, are from rougher runs with fewer k-points, on one structure close to the final one. With the two compared states relaxed and with the full k-points, this state lies 29 meV per Cr below parallel spins. The list leaves out further states, from −9.1 up.", "By our own fit to the orders' energies, the Cr–Cr pairs at 3.65 Å favour opposed spins, yet this order has 1/3 of them parallel. So a non-collinear order, which this search leaves out, may be lower on the undistorted crystal, although this order's distortion can make up for that.", "In its magnetic order, a distortion strains the crystal by up to 0.8% and shifts atoms by up to 0.04 Å, which is averaged out in the structure that is given."]}}